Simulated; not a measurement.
{"formula": "MnRh2Zn", "space_group": "Fm-3m", "property": "Bader charges", "method": {"name": "r²SCAN, with Bader's analysis of the density", "program": "our DFT code", "known_error": "In our tests on over 100 crystals, our DFT code's and VASP's mean charges of an element differed by 0.01 e in the median, and by about 0.3 e at most, in perchlorates, where our DFT code's match a calculation with all the electrons."}, "notes": ["A Bader charge is not an oxidation state: in a salt it's usually smaller, and in an alloy it also counts how the atoms share the space.", "Our own script averages the atoms' charges, and gives any maximum of the density on a bond between two like atoms of a non-metal or metalloid to those atoms.", "Electrons between the atoms, as in an electride, count as an atom's unless the density has a maximum there.", "The remaining notes are on the crystal's structure and ground state.", "r²SCAN can give a metal moments that are too large, or that the real one lacks, and can choose the wrong order."], "caution": "The crystal's structure or ground state is in some doubt; see the notes after the results.", "structure": {"cell": {"a": 6.003}, "sites": [["Mn", "4a", 0, 0, 0], ["Rh", "8c", 0.25, 0.25, 0.25], ["Zn", "4b", 0.5, 0.5, 0.5]], "relaxed_in": "r²SCAN", "starting_structure": "a calculated one from the Open Quantum Materials Database"}, "values": {"mean_charges_e": {"Mn": 0.87, "Rh": -0.63, "Zn": 0.4}, "mean_basin_volumes_Å3": {"Mn": 10.1, "Rh": 16.7, "Zn": 10.7}}, "ground_state": {"method": "r²SCAN", "program": "our DFT code", "energy_above_hull_meV_per_atom": 0, "magnetic_order": "antiferromagnetic"}, "notes_on_the_results": {"notes": ["The remaining notes are on the crystal's structure and ground state.", "In its magnetic order, a distortion strains the crystal by up to 0.2%, which is averaged out in the structure that is given."]}, "run_times": {"this_property": ["Our DFT code, r²SCAN single point with Bader charges (8 atoms, 864 k-points, spin-polarised): 43 s on 4 vCPUs (AMD EPYC)."]}}